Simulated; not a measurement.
{"formula": "Eu2NbVO6", "space_group": "P2_1/c", "property": "refractive index and optical absorption", "method": {"name": "r²SCAN+U by independent particles, moved to HSE06's gap, without excitons, local fields, phonons or spin–orbit coupling", "program": "dft", "known_error": "Our tests don't cover a spectrum that fails its checks."}, "notes": ["HSE06 can hold up moments and open a false gap in a compound that is really a metal, as many with one d electron or a mixed valence are.", "The remaining notes are on the crystal's structure and ground state.", "r²SCAN can make the volume of a compound of divalent Eu 5% too small.", "r²SCAN puts europium's filled 4f states too high, so the real gap may be much wider than r²SCAN's.", "r²SCAN+U can choose the wrong magnetic order, or give one to a crystal that really has none."], "caution": "Some of these results are doubtful; see the notes after them.", "structure": {"cell": {"a": 5.559, "b": 5.65, "c": 9.636, "beta": 125.02}, "sites": [["Eu", "4e", 0.263, 0.0445, 0.7527], ["Nb", "2a", 0, 0, 0], ["V", "2d", 0.5, 0, 0.5], ["O", "4e", 0.1713, 0.0176, 0.2468], ["O", "4e", 0.2501, 0.7177, 0.0412], ["O", "4e", 0.323, 0.2094, 0.039]], "relaxed_in": "r²SCAN+U (U = 1 eV on V)", "starting_structure": "a guess, made by putting other elements into another crystal's structure, and relaxing or resizing it with learned potentials"}, "values": {"refractive_index_at_589_nm": null, "onset_of_direct_absorption_at_1_per_μm_eV": null}, "ground_state": {"method": "r²SCAN+U", "program": "dft", "energy_above_hull_meV_per_atom": 0, "magnetic_order": "antiferromagnetic"}, "notes_on_the_results": {"notes": ["The unshifted direct gap is under 0.15 eV. The dipoles grow as one over that gap, and a shift doesn't shrink them, so the absorption near the edge can be far too high. So none of the figures in these notes is given as a value.", "Optical spectrum by independent particles, in the DFT code with r²SCAN+U, without excitons, local fields, phonons or spin–orbit coupling. Every transition is moved up by 0.49 eV, which makes the least direct gap 0.60 eV, as in HSE06. That is also its band gap.", "The transition across r²SCAN+U's least direct gap, at Γ, is forbidden or nearly so: its Kane energy 2|p|²/m is under 0.01 eV. No transition at that point up to 3.0 eV higher has a mean Kane energy of 1 eV. But absorption is strong just above that gap, from transitions at other k-points, so this one doesn't describe the edge, which is given no Kane energy.", "Averaged over polarisations, absorption reaches 1 per μm (10⁴ cm⁻¹) at 0.60 eV, which is at the band gap of 0.60 eV, and 10 per μm at 0.64 eV. At 589 nm (2.10 eV) it is 24 per μm.", "The polarisations' onsets lie close together: their spread, from where one reaches 1 per μm to where all do, is 0.06 eV.", "Up to 8 eV, the mean ε₂, smoothed by 0.1 eV, has peaks of 28 at 0.7 eV, 7.1 at 2.6 eV and 6.5 at 5.9 eV.", "With the ions held, the mean permittivity is 14.37 in the static limit, for a long-wave index of 3.79 and a birefringence of 1.738. At 589 nm the mean refractive index is 3.10 (2.62 along b, 3.22 at 24° from a and 3.43 at 11° from c), with a birefringence of 0.815. That photon's energy lies above the direct gap, so the index there is the real part of a complex one, and can change fast with the wavelength. The mean index doesn't rise from 656 nm to 486, where it is 3.09 and 2.82, so it has no Abbe number.", "Sunlight (AM1.5G) offers 62.1 mA/cm² above the band gap of 0.60 eV, of which a film 500 nm thick on a mirror, with no reflection at its front, absorbs 59.5. With only the radiative loss of a perfect absorber with that gap, the film's efficiency would be 18.2%.", "The shift exceeds the gap that it corrects, so the strength of the absorption near the edge is uncertain. In a magnet one shift for all transitions is crude, and those within an ion's own shell, which colour many such crystals, are missing. r²SCAN+U misplaces the f levels of Eu, so the transitions from or to them are unreliable.", "The remaining notes are on the crystal's structure and ground state.", "The lowest calculated mixture of competing phases rests on the fitted energy of V, with which that metal's compounds are usually off by 0.1 eV for each of its atoms, and seldom by over 0.3. Alloys and other metal-rich compounds of V are left out in r²SCAN+U, and one of them might lower the mixture."]}, "run_times": {"this_property": ["HSE06 single point with band energies, 3 runs (20 atoms, 36 k-points, spin-polarised): from 2.3 min to 2.7 min (both of those: bands at 7 k-points) on 16 vCPUs (Intel Xeon), summing to 7.3 min.", "PBEsol+U single point, 2 runs (20 atoms, 12 k-points, spin-polarised): 14 to 24 s each on 4 vCPUs (Intel Xeon).", "PBEsol+U search for the lowest filling of the orbitals (20 atoms, 12 k-points, spin-polarised, light settings): 2.7 min on 4 vCPUs (Intel Xeon).", "r²SCAN+U single point with independent-particle optics (20 atoms, 400 k-points, 200-point k-mesh for the optics, 220 bands, k·p interpolation between the k-points, spin-polarised): 3.3 min on 16 vCPUs (Intel Xeon).", "r²SCAN+U single point with independent-particle optics (20 atoms, 400 k-points, 1 k-point for the optics, 92 empty bands, spin-polarised): 11 min on 16 vCPUs (Intel Xeon).", "Together these used 5.9 vCPU-hours."]}}